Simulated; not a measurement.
{"reaction": "GeH3(NEt2) → GeH2(NEt2) + H", "what": "Loss of H from (diethylamino)germane as a radical, in the gas", "ligands": {"NEt2": "diethylamido"}, "about": "Each species is calculated as one uncharged molecule in vacuum, in its lowest form found, whatever its form in a real solid, liquid or vapour. Molecules are chosen to fill series, and some have never been made.", "series": ["Loss of H from MH3(NEt2) as a radical, in the gas", "Loss of X from Ge(NEt2)X3 as a radical, in the gas", "Loss of H from GeH3Z as a radical, in the gas"], "method": {"program": "The DFT code, in Gaussian basis sets, with all electrons and scalar relativity (X2C).", "structures": "Shapes, conformers and spins were searched with the learned potential OrbMol-v2. The lowest few of each spin were then relaxed in PBE0-D3(BJ), which also gave the harmonic vibrations. That used x2c-TZVPPall on C and H, and the energies' basis on other atoms.", "energies": "Single points on those structures, each with a search for lower electronic states, in x2c-TZVPPall (quadruple zeta from K on) with added diffuse functions, and with no counterpoise correction. Open shells are unrestricted, and so is a singlet where that lowers it. Each species has the spin that is lowest in ωB97M-V, which is the main method. ωB97M(2) is a double hybrid.", "CCSD(T)": "On restricted Hartree–Fock orbitals, in x2c-TZVPPall, plus MP2's change on going to x2c-QZVPPall with added diffuse functions. Hf to Hg instead have cc-pwCVTZ-PP and cc-pwCVQZ-PP, with core potentials. The valence is correlated, with any shells just under it, and the rest is frozen. It isn't extrapolated to a complete basis.", "thermal_terms": "An ideal gas at 1 bar, of rigid rotors with PBE0-D3(BJ)'s unscaled harmonic vibrations. The entropy of modes under about 100 cm⁻¹ is damped by Grimme's formula. Only one conformer counts, so entropies and free energies of floppy molecules are rough. All the methods share these terms, and the spin–orbit shift.", "charges_and_bond_orders": "Intrinsic charges and spin populations come from the DFT code's own form of intrinsic atomic orbitals, and bond orders are Wiberg–Mayer indices in similar orbitals.", "spin_orbit_coupling": "Only degenerate radicals' first-order lowering is counted, from their PBE0 orbitals, or for a free atom from the DFT code's built-in PBE atom."}, "check_against_measurements": "On 36 measured main-group bond enthalpies (nearly all to H, halogens or alkyls, and none of them to Ga or In), ωB97M-V is off by a mean of 10 kJ/mol (3.1%), and passes the marks that were set beforehand. Its changes between like molecules are 18% off, and 40 of the 40 clear ones have the right sign. The other methods' mean errors are PBE0-D3(BJ) 4.7% on 39, r²SCAN-D4 5.4% on 39, ωB97M(2) 3.3%, CCSD(T) 3.3% on 38. Cases that the two ωB97M functionals were probably fitted to don't count for those.", "check_of_the_search": "Of 139 random reactions that were searched again, with 2.5 times the effort and other random starts, 0 of 263 species and 2 of 32 saddles came out over 4 kJ/mol lower. The largest fall in a barrier was 41 kJ/mol (13%). The reaction enthalpies moved by a mean of 0.1 kJ/mol (0.04%). That leaves out 1 whose repeat hadn't ended.", "products_less_reactants": {"enthalpy_at_298_K_kJ_per_mol": {"ωB97M-V": 328.7, "PBE0-D3(BJ)": 314.5, "r²SCAN-D4": 312.8, "ωB97M(2)": 333.3, "CCSD(T)": 335.5}, "agreement": "The 5 values agree on its sign. They span 23 kJ/mol, or 7% of ωB97M-V's.", "its_parts_kJ_per_mol": {"ωB97M-V electronic energy": 346.5, "spin–orbit shift": 0.0, "PBE0-D3(BJ) zero-point energy": -23.5, "heating to 298 K": 5.7}, "PBE0-D3(BJ)_entropy_at_298_K_J_per_mol_K": 117, "ωB97M-V_Gibbs_energy_at_1_bar_kJ_per_mol": {"298 K": 294, "500 K": 269, "700 K": 244}, "D3(BJ)_dispersion's_part_of_PBE0's_value_kJ_per_mol": 1.7}, "the_broken_bond_in_PBE0-D3(BJ)": {"ligand": "H", "distances_Å": {"Ge–H": 1.54}, "bond_order": 0.92, "relaxed_force_constant_N_per_m": 251, "ligand's_intrinsic_charge_e": -0.12, "ligand's_Bader_charge_e": -0.37, "electronic_energy_to_part_the_unrelaxed_fragments_kJ_per_mol": 339, "their_relaxation_afterwards_kJ_per_mol": {"the rest": -7, "the ligand": 0}}, "ceilings_on_the_rate": {"method": "A rough ceiling, as no path was searched: the equilibrium constant, times the rate at which the two products would rejoin if every collision of hard spheres 5 Å across did so, and at most kT/h. A barrier to rejoining, a change of spin or the need to line up makes the real rate lower, perhaps by powers of ten. It's the forward rate alone, in the high-pressure limit, so a small molecule at a reactor's pressure can be far slower, and a surface far faster. The rates aren't checked against measurements, and an error of 10 kJ/mol changes one 8-fold at 300 °C. The methods share their entropies, whose error can be tenfold too, and isn't in the spread.", "200 °C": {"log10_of_the_rate_per_s": {"ωB97M-V": -19.5, "PBE0-D3(BJ)": -18.0, "r²SCAN-D4": -17.8, "ωB97M(2)": -20.0, "CCSD(T)": -20.3}, "spread_across_methods_in_powers_of_ten": 2.5, "in_ωB97M-V": {"set_by": "the products' parting", "ΔH_kJ_per_mol": 331, "log10_of_the_prefactor_of_exp(−ΔH/RT)_per_s": 17.0}}, "300 °C": {"log10_of_the_rate_per_s": {"ωB97M-V": -13.2, "PBE0-D3(BJ)": -11.9, "r²SCAN-D4": -11.7, "ωB97M(2)": -13.6, "CCSD(T)": -13.8}, "spread_across_methods_in_powers_of_ten": 2.1, "in_ωB97M-V": {"set_by": "the products' parting", "ΔH_kJ_per_mol": 332, "log10_of_the_prefactor_of_exp(−ΔH/RT)_per_s": 17.1}}, "400 °C": {"log10_of_the_rate_per_s": {"ωB97M-V": -8.7, "PBE0-D3(BJ)": -7.6, "r²SCAN-D4": -7.5, "ωB97M(2)": -9.1, "CCSD(T)": -9.2}, "spread_across_methods_in_powers_of_ten": 1.8, "in_ωB97M-V": {"set_by": "the products' parting", "ΔH_kJ_per_mol": 333, "log10_of_the_prefactor_of_exp(−ΔH/RT)_per_s": 17.1}}}, "species": [{"species": "GeH3(NEt2)", "name": "(diethylamino)germane", "formula": "C4H13GeN", "spin": "singlet", "starts_relaxed": {"by the learned potential": 32, "by DFT, until clearly higher": 3}, "in_PBE0-D3(BJ)": {"bonds_to_the_centre": [{"ligand": "H", "count": 2, "distances_Å": {"Ge–H": 1.527}, "bond_order": 0.96, "relaxed_force_constant_N_per_m": 270, "ligand's_intrinsic_charge_e": -0.09}, {"ligand": "H", "count": 1, "distances_Å": {"Ge–H": 1.54}, "bond_order": 0.92, "relaxed_force_constant_N_per_m": 251, "ligand's_intrinsic_charge_e": -0.12}, {"ligand": "NEt2", "count": 1, "distances_Å": {"Ge–N": 1.84}, "bond_order": 0.88, "relaxed_force_constant_N_per_m": 317, "ligand's_intrinsic_charge_e": -0.3}], "angles_degrees": {"H–Ge–H": [108, 110], "H–Ge–N": [106, 110, 113]}, "centre's_charge_e": {"intrinsic": 0.6, "Bader": 1.59}, "dipole_moment_D": 0.65, "highest_filled_level_eV": -6.12, "orbital_gap_eV": 5.89, "zero_point_energy_kJ_per_mol": 426.0, "entropy_at_298_K_J_per_mol_K": 396, "strongest_harmonic_infrared_bands_[cm⁻¹,km/mol]": [[848, 166], [2084, 142], [2156, 219], [2949, 69], [3115, 71]], "atoms_Å": "Ge 0.000 0.000 0.000; H -0.654 -0.087 -1.378; H 1.057 1.120 0.009; H -1.046 0.317 1.066; C 1.079 -1.275 2.728; C 1.650 -1.798 1.425; N 0.729 -1.660 0.314; C 1.114 -2.419 -0.862; C 2.374 -1.949 -1.579; H 0.925 -0.193 2.699; H 0.120 -1.746 2.947; H 1.766 -1.480 3.550; H 1.870 -2.867 1.536; H 2.618 -1.305 1.239; H 0.276 -2.409 -1.564; H 1.243 -3.465 -0.555; H 3.247 -1.985 -0.926; H 2.263 -0.922 -1.935; H 2.581 -2.582 -2.445"}}, {"species": "GeH2(NEt2)", "name": "(diethylamido)dihydridogermanium", "formula": "C4H12GeN", "spin": "doublet", "⟨S²⟩_in_ωB97M-V": 0.755, "starts_relaxed": {"by the learned potential": 32, "by DFT, until clearly higher": 3}, "in_PBE0-D3(BJ)": {"bonds_to_the_centre": [{"ligand": "H", "count": 2, "distances_Å": {"Ge–H": 1.548}, "bond_order": 0.95, "relaxed_force_constant_N_per_m": 237, "ligand's_intrinsic_charge_e": -0.09}, {"ligand": "NEt2", "count": 1, "distances_Å": {"Ge–N": 1.838}, "bond_order": 1.08, "relaxed_force_constant_N_per_m": 317, "ligand's_intrinsic_charge_e": -0.18}], "angles_degrees": {"H–Ge–H": [110], "H–Ge–N": [104]}, "centre's_charge_e": {"intrinsic": 0.35, "Bader": 1.11}, "centre's_intrinsic_spin_population": 0.64, "dipole_moment_D": 1.62, "highest_filled_level_eV": -5.22, "orbital_gap_eV": 2.96, "zero_point_energy_kJ_per_mol": 402.5, "entropy_at_298_K_J_per_mol_K": 399, "strongest_harmonic_infrared_bands_[cm⁻¹,km/mol]": [[818, 83], [1231, 61], [2001, 147], [2051, 205], [3129, 103]], "atoms_Å": "Ge 0.000 0.000 0.000; H 0.074 0.198 -1.534; H 0.485 1.279 0.724; C -2.860 -2.310 0.019; C -2.649 -0.888 -0.479; N -1.801 -0.064 0.358; C -2.257 0.173 1.714; C -3.570 0.936 1.774; H -1.902 -2.820 0.140; H -3.379 -2.332 0.978; H -3.463 -2.875 -0.695; H -2.204 -0.913 -1.477; H -3.621 -0.394 -0.596; H -2.357 -0.766 2.276; H -1.484 0.754 2.225; H -4.398 0.355 1.365; H -3.498 1.870 1.213; H -3.816 1.172 2.810"}}, {"species": "H", "name": "hydrogen atom", "formula": "H", "smiles": "[H]", "spin": "doublet", "⟨S²⟩_in_ωB97M-V": 0.75}], "run_times": ["search over shapes, conformers and spins, with the learned potential OrbMol-v2, 2 runs (18 to 19 atoms): 109 to 123 s each on 4 vCPUs (AMD EPYC).", "PBE0-D3(BJ) relaxations and vibrations, in the DFT code, 2 runs (18 to 19 atoms): 231 to 288 s each on 8 vCPUs (AMD EPYC).", "single points in four functionals, with PBE0's charges and bond orders, in the DFT code, 2 runs (18 to 19 atoms): 83 to 115 s each on 8 vCPUs (AMD EPYC).", "PBE0-D3(BJ) relaxations and vibrations, in the DFT code (1 atoms): 4 s on 4 vCPUs (Intel Xeon).", "single points in four functionals, with PBE0's charges and bond orders, in the DFT code (1 atoms): 7 s on 4 vCPUs (Intel Xeon).", "CCSD(T) in a triple-zeta basis, and MP2 in a quadruple-zeta one, in the DFT code (19 atoms): 236 s on 16 vCPUs (AMD EPYC).", "CCSD(T) in a triple-zeta basis, and MP2 in a quadruple-zeta one, in the DFT code, in which at least one calculation stopped for want of memory (18 atoms): 96 s on 16 vCPUs (AMD EPYC).", "CCSD(T) in a triple-zeta basis, and MP2 in a quadruple-zeta one, in the DFT code (18 atoms): 686 s on 32 vCPUs (AMD EPYC).", "CCSD(T) in a triple-zeta basis, and MP2 in a quadruple-zeta one, in the DFT code (1 atoms): 2 s on 4 vCPUs (AMD EPYC).", "PBE0-D3(BJ) single points of the two unrelaxed fragments, in the DFT code (18 atoms): 11 s on 4 vCPUs (AMD EPYC)."]}